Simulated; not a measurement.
{"step": "Ni(iPr-amd)2* + H* → Ni(iPr-amd)* + HiPr-amd*", "abbreviations": {"HiPr-amd": "N,N'-diisopropylacetamidine, C8H18N2", "iPr-amd": "N,N'-diisopropylacetamidinate, C8H17N2"}, "face": "NiSi(010)", "about": "Part of a network of reactions for the thermal atomic layer deposition of NiSi on itself. The slab was cut from the crystal at rev-vdW-DF2's lattice (a = 5.156, b = 3.364, c = 5.600 Å), and is 6.7 Å thick, with its lowest 40% of atoms held and Ni and Si outermost. In rev-vdW-DF2 its surface energy is 16% above that of the lowest face that was tried, (111), at chemical potentials midway between those of the film's equilibria with its two neighbouring solids. In rev-vdW-DF2's tests of this slab with Cl, CO and an adatom, a finer k-mesh than the energies' moved an energy of adsorption by up to 0.01 eV (0.9%), a wider cell (where the site was the same) by 0.05 eV (3.9%), and more held layers by 0.03 eV (2.3%), where the percentages are of those energies' mean size. Large adsorbates in the wide cell also shift the top atoms sideways, by up to 0.5 Å, which those tests don't cover. ", "method": "Plane-wave PAW DFT in our DFT code. rev-vdW-DF2 made the structures and vibrations, from starts that learned potentials proposed, and r²SCAN+rVV10, optB88-vdW and RPBE are single points on those structures. optB88-vdW is close kin to rev-vdW-DF2, so their agreement shows little, and RPBE has no dispersion, so it binds large fragments too weakly. A star marks what is adsorbed. Each fragment is alone in its cell on a clean face, where a film that grows is crowded and rough. Energies are electronic, with no zero-point energy unless they say so. The slab is Ni60Si60, with its lowest 48 atoms held, in a cell of 1.73 nm² by 25 Å, with a dipole correction. Its k-mesh is 2×2 shifted for structures and 3×3 shifted for energies, which are extrapolated from a Gaussian smearing of 0.2 eV. Each energy had a search for lower electronic states. rev-vdW-DF2's also tested for a magnet, and the other methods have spin only where it found one. Wavenumbers are with the slab held still, so by the reduced mass the stretch of a bond to one of its atoms is too low, by up to about half where that atom is much the lighter. Reactants and products are each at their lowest found, and apart, from runs that aren't among those timed here. For a metal complex that any cycle doses, a whole silane, H2, O2, O3 and N2O, that is only among the forms in which it lands from the gas. Atoms count as bonded within 1.22 times the sum of their covalent radii plus 0.1 Å, and hollows of different stacking aren't told apart.", "search": "The learned potential PET-MAD began 64 scans, and refined the lowest. Another learned potential climbed from 32 copies of the lowest tops. A second search began from a low pose of Ni(iPr-amd)2* that DFT had relaxed. DFT tried 5 of the lowest paths, and a lower one may exist. Moves between sites and conformers are taken to be faster than the step. One calculator jumped between all these structures, which is the likely cause of any warning on its trajectory's energy.", "known_errors": ["Against 15 barriers of small molecules on Ru, Rh, Ir and NiAl, derived from measurements (three are those of functionals that match molecular beams, one of them RPBE), the mean absolute error was 0.41 eV (46% of the mean size) in rev-vdW-DF2, 0.50 (55%) in r²SCAN+rVV10, 0.35 (39%) in optB88-vdW and 0.16 (18%) in RPBE. On average rev-vdW-DF2 put the 7 from the gas 0.56 eV (77%) too low, the 5 splittings on the surface 0.29 eV (31%) too low and the 3 recombinations 0.28 eV (22%) too high. In rev-vdW-DF2, 29 differences between them of over 0.2 eV (0.87 on average) were 58% off, and 86% had the right sign. So rev-vdW-DF2 missed our pass mark (0.2 eV and 25%, with differences under 50% off and 85% right in sign). RPBE met it. Trends between faces are barely tested. No measured case had a halogen, a precursor or a large ligand, or was on Mo or a silicide.", "In all 26 whole reactions that were checked against tabulated enthalpies (of metal halides, carbonyls and RuO₄), all four methods put the way from the gaseous precursor to the film too far uphill, by a mean 1.6 to 1.9 eV a molecule (47% to 57% of the mean size). Their spread doesn't show this error, and how it's shared among the steps is unknown.", "A random 162 steps were searched again on PET-MAD alone, about three times as hard and from another seed. In rev-vdW-DF2 its top was over 0.1 eV lower (about 14% of a typical barrier) in 24, and that much higher in 11. Only 10 of the lower ones were converged saddles that lead to the products, and those were at most 0.5 eV lower.", "As a test of the program alone, VASP made r²SCAN+rVV10 single points on the same structures for 1099 steps of smaller fragments without spin. Its barriers differed from our DFT code's by a mean 0.004 eV (0.6% of their mean size), and by at most 0.03."], "outcome": "On the lowest proposed path DFT couldn't converge this step's saddle, so the barrier is only an estimate, which may be too high or too low. The top is no stationary point: DFT relaxed it with its reacting coordinates held where PET-MAD's path was highest, and with springs on any other bond within the adsorbate that was about to part. ", "reaction_energy_eV": {"rev-vdW-DF2": -1.85, "r²SCAN+rVV10": -1.99, "optB88-vdW": -1.57, "signs": "agree"}, "in_rev-vdW-DF2": {"apart": {"Ni(iPr-amd)2*": "Ni to 1 Ni and 2 Si; N to 1 Si; N to 2 Si", "H*": "H to 1 Si", "Ni(iPr-amd)*": "Ni to 3 Ni and 3 Si; N to 1 Ni; N to 1 Si", "HiPr-amd*": "C to 1 Si; N to 1 Si; N to 1 Ni"}, "at_the_top": {"bonds_to_the_slab_Å": {"Ni1–Si(s)": [2.29, 2.32, 2.4, 2.8], "Ni1–Ni(s)": [2.51, 2.62, 2.67], "N7–Si(s)": [1.94], "N18–Ni(s)": [2.0], "N34–Si(s)": [1.85], "H56–Ni(s)": [1.52]}, "own_bonds_Å": {"C2–C6": 1.51, "C6–N7": 1.38, "N7–C8": 1.5, "C8–C10": 1.53, "C8–C14": 1.54, "C6–N18": 1.32, "N18–C19": 1.49, "C19–C21": 1.52, "C19–C25": 1.53, "C29–C33": 1.51, "C33–N34": 1.37, "N34–C35": 1.49, "C35–C37": 1.53, "C35–C41": 1.52, "Ni1–N45": 2.05, "C33–N45": 1.33, "N45–C46": 1.5, "C46–C48": 1.51, "C46–C52": 1.54}, "bader_charge_e": -1.44, "bader_charges_e": {"Ni1": -0.05, "C2": 0.02, "C6": 0.97, "N7": -1.29, "C8": 0.3, "C10": 0.01, "C14": 0.01, "N18": -1.07, "C19": 0.34, "C21": 0.01, "C25": 0.01, "C29": -0.0, "C33": 0.96, "N34": -1.36, "C35": 0.33, "C37": 0.02, "C41": -0.03, "N45": -1.08, "C46": 0.32, "C48": 0.01, "C52": 0.03}, "work_function_eV": {"clean": 5.02, "with_it": 3.38}, "d_band_centre_of_the_bonded_atoms_when_clean_eV": -2.02, "largest_move_of_a_slab_atom_Å": 0.86}}, "notes": ["Whatever has over nine atoms other than H is in a wider cell than the rest. Each energy is taken against its own cell's clean slab."], "doubts": ["Some of these results are doubtful; see the notes after them."], "notes_on_the_results": {"doubts": ["The top moves distant atoms of the slab by up to 0.45 Å, so its energy may include a change of the face itself."]}, "run_times": ["a search for a fragment's poses with the learned potential PET-MAD (175 atoms): 3,067 s on 16 vCPUs (AMD EPYC).", "a search for a step's saddles with the learned potential PET-MAD, 2 runs (176 atoms): 9,192 to 9,302 s each on 16 vCPUs (AMD EPYC, AMD EPYC 9755).", "rev-vdW-DF2 search for a saddle and its ends in our DFT code, with the learned potential PET-MAD choosing the steps, 2 runs (176 atoms): 8,044 to 28,040 s each on 16 vCPUs (AMD EPYC, Intel Xeon).", "rev-vdW-DF2 relaxation of a slab in our DFT code (120 atoms): 128 s on 16 vCPUs (Intel Xeon).", "rev-vdW-DF2 single point on a slab in our DFT code, with a search for lower electronic states, 3 runs (120 to 176 atoms): 95 to 746 s each on 16 vCPUs (AMD EPYC, Intel Xeon).", "r²SCAN+rVV10 single point on a slab in our DFT code, with a search for lower electronic states, 2 runs (120 to 176 atoms): 350 to 472 s each on 16 vCPUs (AMD EPYC, Intel Xeon).", "optB88-vdW single point on a slab in our DFT code, with a search for lower electronic states, 2 runs (120 to 176 atoms): 124 to 177 s each on 16 vCPUs (AMD EPYC).", "RPBE single point on a slab in our DFT code, with a search for lower electronic states, 2 runs (120 to 176 atoms): 96 to 119 s each on 16 vCPUs (AMD EPYC, Intel Xeon).", "searches for saddles and their ends with a learned potential, and not DFT (176 atoms): 29 s on one shared H100.", "rev-vdW-DF2 force constants of an adsorbate by finite differences in our DFT code, 10 runs (176 atoms): 924 to 1,967 s each on 16 vCPUs (AMD EPYC, Intel Xeon)."]}